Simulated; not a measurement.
{"formula": "Sr2CaAl", "space_group": "P4mm", "property": "relaxed structure and formation energy", "method": {"name": "r²SCAN", "program": "dft", "known_error": "On alloys and other crystals with few anions or none in our tests, it missed measured formation enthalpies by 0.05 eV per atom and volumes by 1.5% on average. Its competing phases and elements may have used any of our builds. Put on one zero, their energies agreed within 0.13 meV per atom in nine of ten, but about one magnetic run in fifty ended in another state."}, "notes": ["A learned potential took the relaxation's first steps, and DFT finished it. No distortion of lower symmetry was looked for, except any that an order of spins or orbitals brings, so the crystal may be unstable against one.", "The hull is built from a list of measured and predicted phases of these elements, in the same method. Most of those were relaxed by a learned potential and then loosely by DFT, which in a few left the potential's cell as it was.", "The states at the Fermi level are averaged over about 0.1 eV.", "A label such as Sr1 counts that element's sites, in the structure's order.", "The formation energy is relative to fcc Sr (ferromagnetic in r²SCAN, unlike the real metal; the moments lower that metal by about 8 meV per Sr atom), fcc Ca and fcc Al.", "Our list of phases has no other structure of this formula, so none was compared."], "caution": "Some of these results are doubtful; see the notes after them.", "values": {"formation_energy_eV_per_atom": -0.085, "energy_above_hull_meV_per_atom": 60, "cohesive_energy_eV_per_atom": 2.4, "band_gap_eV": 0.0, "states_at_fermi_level_per_eV_per_atom": 0.31, "unenhanced_sommerfeld_coefficient_mJ_per_K2_per_mol_of_atoms": 0.74, "density_g_per_cm3": 2.53, "volume_Å3_per_atom": 39.74, "magnetic_order": "antiferromagnetic", "kind_of_order_is_decided_in_this_method": true, "net_moment_μB_per_formula_unit": 0.0, "dimensions_of_bonding": 3, "is_polar": true, "nearest_neighbours_Å": {"Ca–Al": 3.25, "Sr–Al": 3.44, "Sr–Sr": 3.9}, "neighbours": {"Sr1": "4 Al at 3.44 Å, 1 Ca at 3.77 Å and 8 Sr (4 at 3.90 and 4 at 4.45 Å)", "Sr2": "8 Sr (4 at 3.90 and 4 at 4.45 Å) and 4 Ca at 4.21 Å", "Ca": "4 Al at 3.25 Å, 5 Sr (1 at 3.77 and 4 at 4.21 Å) and 4 Ca at 3.90 Å", "Al": "4 Ca at 3.25 Å and 4 Sr at 3.44 Å"}, "shortest_distances_of_other_pairs_Å": {"Al–Al": 3.9}, "energy_above_that_mixture_meV_per_atom": 60}, "structure": {"cell": {"a": 3.899, "c": 10.457}, "sites": [["Sr", "1a", 0, 0, 0], ["Sr", "1b", 0.5, 0.5, 0.3343], ["Ca", "1a", 0, 0, 0.639], ["Al", "1b", 0.5, 0.5, 0.8029]], "relaxed_in": "r²SCAN", "before_relaxation": {"source": "a calculated one from the Alexandria database", "space_group": "P4mm", "cell": {"a": 3.955, "c": 10.077}, "sites": [["Sr", "1a", 0, 0, 0], ["Sr", "1b", 0.5, 0.5, 0.3346], ["Ca", "1a", 0, 0, 0.6345], ["Al", "1b", 0.5, 0.5, 0.7993]]}}, "notes_on_the_results": {"notes": ["Only some starts reach its moments, and DFT often gives such a metal moments that the real one lacks, so this one's may not be real."]}, "run_times": {"relaxation_and_ground_state": ["The learned potential PET-MAD, first guess at the structure, which DFT may not use (4 atoms): 12 s on 4 vCPUs (AMD EPYC).", "r²SCAN single point, 9 runs: from 6 s (4 atoms, 196 k-points, light settings) to 29 s (8 atoms, 128 k-points, spin-polarised, light settings) on 4 vCPUs, summing to 2.0 min.", "r²SCAN relaxation (4 atoms, 256 k-points, 5 steps): 17 s on 4 vCPUs (AMD EPYC).", "r²SCAN relaxation, 4 runs: from 15 s (4 atoms, 1,352 k-points, 5 steps) to 69 s (4 atoms, 1,352 k-points, spin-polarised, 5 steps) on 16 vCPUs, summing to 2.3 min.", "r²SCAN single point with band energies (8 atoms, 324 k-points, bands at 96 k-points, spin-polarised): 17 s on 16 vCPUs (AMD EPYC).", "Together these used 51 vCPU-minutes."]}}